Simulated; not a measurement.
{"step": "SiClOCH3* → SiOCH3* + Cl*", "face": "ZrSi₂(021)", "about": "Part of a network of reactions for the thermal atomic layer deposition of ZrSi2 on itself. The slab was cut from the crystal at rev-vdW-DF2's lattice (a = 3.698, b = 14.789, c = 3.674 Å), and is 8.9 Å thick, with its lowest 56% of atoms held and Si outermost. In rev-vdW-DF2 it had the lowest surface energy, by only 2.8%, of 36 endings of 9 low-index faces that aren't polar, each in its smallest cell, at chemical potentials midway between those of the film's equilibria with its two neighbouring solids. In rev-vdW-DF2's tests of this slab with Cl, CO and an adatom, a finer k-mesh than the energies' moved an energy of adsorption by up to 0.02 eV (1.3%), a wider cell (where the site was the same) by 0.03 eV (2.3%), and more held layers by 0.10 eV (7.1%), where the percentages are of those energies' mean size. By rev-vdW-DF2's static energies this ending would take up more Si even at the film's Si-poor limit, so a lone fragment here binds to a face that would probably be partly covered.", "method": "Plane-wave PAW DFT in our DFT code. rev-vdW-DF2 made the structures and vibrations, from starts that learned potentials proposed, and r²SCAN+rVV10, optB88-vdW and RPBE are single points on those structures. optB88-vdW is close kin to rev-vdW-DF2, so their agreement shows little, and RPBE has no dispersion, so it binds large fragments too weakly. A star marks what is adsorbed. Each fragment is alone in its cell on a clean face, where a film that grows is crowded and rough. Energies are electronic, with no zero-point energy unless they say so. The slab is Zr18Si36, with its lowest 30 atoms held, in a cell of 0.92 nm² by 27.5 Å, with a dipole correction. Its k-mesh is 2×2 shifted for structures and 3×3 for energies, which are extrapolated from a Gaussian smearing of 0.2 eV. Each energy had a search for lower electronic states. rev-vdW-DF2's also tested for a magnet, and the other methods have spin only where it found one. Wavenumbers are with the slab held still, so by the reduced mass the stretch of a bond to one of its atoms is too low, by up to about half where that atom is much the lighter. Reactants and products are each at their lowest found, and apart, from runs that aren't among those timed here. Atoms count as bonded within 1.22 times the sum of their covalent radii plus 0.1 Å, and hollows of different stacking aren't told apart.", "search": "The learned potential PET-MAD began 18 scans and 40 guesses with the bonds half made, and refined the lowest, which it also tried at 24 other places. Another learned potential climbed from 32 copies of the lowest tops. DFT tried 3 of the lowest paths, and a lower one may exist. Moves between sites and conformers are taken to be faster than the step. One calculator jumped between all these structures, which is the likely cause of any warning on its trajectory's energy.", "known_errors": ["Against 15 barriers of small molecules on Ru, Rh, Ir and NiAl, derived from measurements (three are those of functionals that match molecular beams, one of them RPBE), the mean absolute error was 0.41 eV (46% of the mean size) in rev-vdW-DF2, 0.50 (55%) in r²SCAN+rVV10, 0.35 (39%) in optB88-vdW and 0.16 (18%) in RPBE. On average rev-vdW-DF2 put the 7 from the gas 0.56 eV (77%) too low, the 5 splittings on the surface 0.29 eV (31%) too low and the 3 recombinations 0.28 eV (22%) too high. In rev-vdW-DF2, 29 differences between them of over 0.2 eV (0.87 on average) were 58% off, and 86% had the right sign. So rev-vdW-DF2 missed our pass mark (0.2 eV and 25%, with differences under 50% off and 85% right in sign). RPBE met it. Trends between faces are barely tested. No measured case had a halogen, a precursor or a large ligand, or was on Mo or a silicide.", "A random 162 steps were searched again on PET-MAD alone, about three times as hard and from another seed. In rev-vdW-DF2 its top was over 0.1 eV lower (about 14% of a typical barrier) in 24, and that much higher in 11. Only 10 of the lower ones were converged saddles that lead to the products, and those were at most 0.5 eV lower.", "As a test of the program alone, VASP made r²SCAN+rVV10 single points on the same structures for 1099 steps of smaller fragments without spin. Its barriers differed from our DFT code's by a mean 0.004 eV (0.6% of their mean size), and by at most 0.03."], "outcome": "The top is a saddle that was converged on DFT's forces, with a negative curvature along its mode. DFT relaxations from its two sides gave the structures before and after it. Those could stop at 0.05 eV/Å, so either may be a shelf and no true minimum.", "top_above_the_reactants_eV": {"r²SCAN+rVV10": 0.58, "optB88-vdW": 0.47, "RPBE": 0.62}, "reaction_energy_eV": {"rev-vdW-DF2": -0.75, "r²SCAN+rVV10": -0.76, "optB88-vdW": -0.64, "RPBE": -0.65, "range": "0.12 eV, 17% of their mean size (0.12 eV without RPBE)", "signs": "agree"}, "rates": {"about": "By transition-state theory, at kT/h over the highest in free energy of the top and the two sides, with no tunnelling, diffusion or count of equivalent paths. Where two fragments meet, a constant is per site, and is to be multiplied by both coverages. The adsorbate's atoms vibrate harmonically on a rigid slab, with imaginary modes and those under 50 cm⁻¹ raised to that, which understates the entropy of what is loosely bound.", "°C": [200, 300, 400], "forward": {"rev-vdW-DF2_zero_point_change_to_the_top_eV": -0.01, "rev-vdW-DF2_prefactor_over_the_top_at_300_°C_per_s": "2.6e+12", "log10_rate_constant_per_s": {"rev-vdW-DF2": [7.9, 8.7, 9.3], "r²SCAN+rVV10": [6.3, 7.4, 8.2], "optB88-vdW": [7.6, 8.4, 9.0], "RPBE": [6.0, 7.1, 7.9], "range": [1.9, 1.6, 1.4], "range_without_RPBE": [1.6, 1.3, 1.1]}}, "backward": {"rev-vdW-DF2_zero_point_change_to_the_top_eV": -0.01, "rev-vdW-DF2_prefactor_over_the_top_at_300_°C_per_s": "5.0e+12", "log10_rate_constant_per_s": {"rev-vdW-DF2": [0.2, 2.4, 3.9], "r²SCAN+rVV10": [-1.5, 1.0, 2.7], "optB88-vdW": [1.0, 3.0, 4.5], "RPBE": [-0.7, 1.6, 3.3], "range": [2.5, 2.0, 1.8], "range_without_RPBE": [2.5, 2.0, 1.8]}}}, "in_rev-vdW-DF2": {"apart": {"SiClOCH3*": "Si to 2 Si and 1 Zr", "SiOCH3*": "Si to 3 Si and 2 Zr", "Cl*": "Cl to 1 Si and 1 Zr"}, "along_the_path": {"before": {"eV_against_the_top_on_the_structures_mesh": -0.26, "parting_Si6–Cl7_Å": 2.19, "bonded": "Si to 2 Si and 2 Zr; Cl to 1 Zr"}, "top": {"eV_against_the_top_on_the_structures_mesh": 0.0, "parting_Si6–Cl7_Å": 2.73, "bonded": "Si to 2 Si and 2 Zr; Cl to 1 Si and 1 Zr"}, "after": {"eV_against_the_top_on_the_structures_mesh": -0.85, "parting_Si6–Cl7_Å": 4.51, "bonded": "Si to 2 Si and 2 Zr; Cl to 1 Si and 1 Zr"}}, "at_the_top": {"bonds_to_the_slab_Å": {"Si6–Si(s)": [2.3, 2.35], "Si6–Zr(s)": [2.79, 3.2], "Cl7–Si(s)": [2.6], "Cl7–Zr(s)": [2.75]}, "own_bonds_Å": {"C1–H2": 1.1, "C1–H3": 1.1, "C1–H4": 1.1, "C1–O5": 1.44, "O5–Si6": 1.64}, "bader_charge_e": -0.65, "bader_charges_e": {"C1": 0.48, "H2": 0.03, "H3": 0.02, "H4": 0.03, "O5": -1.34, "Si6": 0.76, "Cl7": -0.63}, "work_function_eV": {"clean": 4.95, "with_it": 4.61}, "d_band_centre_of_the_bonded_atoms_when_clean_eV": 1.29, "largest_move_of_a_slab_atom_Å": 0.13, "wavenumbers_cm-1": "126i 41 71 80 87 111 155 171 199 260 346 755 1043 1132 1152 1424 1440 1445 2929 2996 3038", "structure_Å": "C1 0.00 0.00 3.31; H2 0.08 -0.31 4.36; H3 -0.98 -0.31 2.91; H4 0.10 1.09 3.23; O5 1.06 -0.65 2.60; Si6 1.31 -0.51 0.98; Cl7 2.33 2.00 1.34; Zr(s) 0.78 -1.97 -1.34; Zr(s) 2.89 1.19 -1.23; Si(s) 0.04 0.73 -0.49; Si(s) 3.30 -1.40 0.12; Si(s) 2.26 3.92 -0.41"}}, "run_times": ["a search for a fragment's poses with the learned potential PET-MAD (61 atoms): 316 s on 16 vCPUs (AMD EPYC).", "a search for a step's saddles with the learned potential PET-MAD (61 atoms): 742 s on 16 vCPUs (AMD EPYC).", "rev-vdW-DF2 search for a saddle and its ends in our DFT code, with the learned potential PET-MAD choosing the steps (61 atoms): 387 s on 16 vCPUs (AMD EPYC).", "rev-vdW-DF2 relaxation of a slab in our DFT code (54 atoms): 18 s on 16 vCPUs (AMD EPYC).", "rev-vdW-DF2 single point on a slab in our DFT code, with a search for lower electronic states, 3 runs (54 to 61 atoms): 10 to 330 s each on 16 vCPUs (AMD EPYC, Intel Xeon).", "r²SCAN+rVV10 single point on a slab in our DFT code, with a search for lower electronic states, 2 runs (54 to 61 atoms): 71 to 227 s each on 16 vCPUs (AMD EPYC, Intel Xeon).", "optB88-vdW single point on a slab in our DFT code, with a search for lower electronic states, 2 runs (54 to 61 atoms): 54 to 75 s each on 16 vCPUs (Intel Xeon).", "RPBE single point on a slab in our DFT code, with a search for lower electronic states, 2 runs (54 to 61 atoms): 29 to 42 s each on 16 vCPUs (Intel Xeon).", "searches for saddles and their ends with a learned potential, and not DFT (61 atoms): 49 s on one shared H100.", "rev-vdW-DF2 force constants of an adsorbate by finite differences in our DFT code, 2 runs (61 atoms): 156 to 270 s each on 16 vCPUs (AMD EPYC, Intel Xeon)."]}